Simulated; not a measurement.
{"material": "amorphous Al₀.₇Sc₀.₃O₁.₅ on 4H-SiC", "family": "amorphous insulators on GaN and silicon carbide", "design": {"channel": "4H-SiC", "host": "Al", "guest": "Sc", "share": 0.3, "nitrogen": 0}, "what": "one periodic stack of amorphous Al₀.₇Sc₀.₃O₁.₅ and 4H-SiC(0001), with two interfaces", "formula": "Al31Sc13C120H24O78Si120", "method": "Quenched from the melt with the learned potential PET-MAD, and partly relaxed in r²SCAN with the channel's inner planes held. The barriers use this stack's line-up, HSE06 edges for the channel, and dielectric-dependent PBE0 edges for the vibrating glass. The channel is two mirrored halves, whose backs are capped with hydrogen and face each other across a gap.", "check_against_measurements": {"summary": "Barriers for holes were compared with 18 photoemission values from three groups, mostly of simple oxides on GaN. A change of insulator within one group's values was 0.63 eV off, against 1.03 eV for predicting no change, but among the metal oxides alone it was hardly better than predicting no change. Barriers for electrons failed the same check (1.6 eV off, no better than no change), and oxynitrides, the interface's own dipole and the other properties are unchecked.", "properties": {"barrier for holes": {"bar": "missed, with an error in a change of 0.63 eV, where 0.5 was allowed and predicting no change gives 1.03", "least_change_taken_as_resolved": "0.65 eV"}}, "failed": {"barrier for electrons": "an error in a change of 1.63 eV, against a bar of 0.50 and 1.60 for predicting no change"}}, "known_limit": "Against 12 measured cases on GaN and SiC, ten of this method's conduction edges were within about 0.8 eV, as often high as low. MgO's was about 3 eV too low, and that of an oxide of Al and Ti 1.5 eV too high. So a change in the barrier for electrons between insulators was no better than predicting none.", "caveats": ["By our own rule, a cell is partly crystallised if its cations' strongest Bragg peak is over half a perfect crystal's. Glassy ones have 0.15 to 0.4 of it, and some lie between.", "The hybrid's gaps of these glasses can miss those of real films by about 2 eV either way. Silica's is 9.9 eV against a measured 8.9 (Afanas'ev and Stesmans, 2000), and MgO's barriers on GaN are 2.3 eV for holes and 0.1 for electrons, against a measured 1.2 and 2.8 (Supardan and colleagues, 2019)."], "against_photoemission": "This very pair wasn't compared. In the check's Al₂O₃ on 4H-SiC, the insulator's conduction edge over the channel's valence edge is 0.82 eV below one group's measured value, and the barrier for holes is 0.71 eV above one group's measured value. This design may miss by another amount.", "quench_ps": 13.8, "partly_crystallised": false, "strongest_bragg_peak_of_the_cations": 0.265, "barriers_ev": {"electrons": 1.522, "holes": 2.118}, "r2scan_gap_at_one_k_point_ev": 1.485, "largest_force_left_ev_angstrom": 0.14, "structure_from_learned_potential": {"lattice_angstrom": [[9.228, 5.328, 0.0], [-9.228, 5.328, 0.0], [0.0, 0.0, 44.673]], "sites_fractional": [["Si", 0.9984, 0.4991, 0.6142], ["Si", 0.1686, 0.8372, 0.6122], ["Si", 0.0005, 0.9996, 0.6132], ["Si", 0.1682, 0.3351, 0.6136], ["Si", 0.3362, 0.6675, 0.6129], ["Si", 0.3311, 0.1677, 0.6124], ["Si", 0.5001, 0.5019, 0.6132], ["Si", 0.6668, 0.8346, 0.6132], ["Si", 0.5004, 0.9999, 0.6137], ["Si", 0.6716, 0.3355, 0.6154], ["Si", 0.8402, 0.6691, 0.6148], ["Si", 0.8287, 0.1657, 0.6152], ["C", 0.1675, 0.6671, 0.6005], ["C", 0.3356, 0.0024, 0.5992], ["C", 0.1649, 0.1679, 0.5988], ["C", 0.3332, 0.5011, 0.5986], ["C", 0.5008, 0.8339, 0.599], ["C", 0.5019, 0.3346, 0.6007], ["C", 0.6707, 0.6685, 0.6005], ["C", 0.8334, 0.0013, 0.6004], ["C", 0.6654, 0.1665, 0.5997], ["C", 0.8354, 0.5021, 0.5997], ["C", 0.0018, 0.8346, 0.5987], ["C", 0.9985, 0.3322, 0.6008], ["Si", 0.1665, 0.6664, 0.5573], ["Si", 0.334, 0.0007, 0.5569], ["Si", 0.166, 0.1669, 0.5569], ["Si", 0.3332, 0.5002, 0.5568], ["Si", 0.5003, 0.8334, 0.5569], ["Si", 0.5007, 0.3336, 0.5576], ["Si", 0.6676, 0.6669, 0.5575], ["Si", 0.8332, 0.0004, 0.5574], ["Si", 0.6664, 0.1667, 0.5575], ["Si", 0.8336, 0.5004, 0.5575], ["Si", 0.0, 0.8333, 0.5568], ["Si", 0.9992, 0.3328, 0.5577], ["C", 0.1667, 0.5, 0.5431], ["C", 0.3333, 0.8333, 0.5431], ["C", 0.1667, 1.0, 0.5431], ["C", 0.3333, 0.3333, 0.5431], ["C", 0.5, 0.6667, 0.5431], ["C", 0.5, 0.1667, 0.5431], ["C", 0.6667, 0.5, 0.5431], ["C", 0.8333, 0.8333, 0.5431], ["C", 0.6667, 1.0, 0.5431], ["C", 0.8333, 0.3333, 0.5431], ["C", 0.0, 0.6667, 0.5431], ["C", 0.0, 0.1667, 0.5431], ["Si", 0.1667, 0.5, 0.5007], ["Si", 0.3333, 0.8333, 0.5007], ["Si", 0.1667, 1.0, 0.5007], ["Si", 0.3333, 0.3333, 0.5007], ["Si", 0.5, 0.6667, 0.5007], ["Si", 0.5, 0.1667, 0.5007], ["Si", 0.6667, 0.5, 0.5007], ["Si", 0.8333, 0.8333, 0.5007], ["Si", 0.6667, 1.0, 0.5007], ["Si", 0.8333, 0.3333, 0.5007], ["Si", 0.0, 0.6667, 0.5007], ["Si", 0.0, 0.1667, 0.5007], ["C", 0.1667, 0.6667, 0.4866], ["C", 0.3333, 0.0, 0.4866], ["C", 0.1667, 0.1667, 0.4866], ["C", 0.3333, 0.5, 0.4866], ["C", 0.5, 0.8333, 0.4866], ["C", 0.5, 0.3333, 0.4866], ["C", 0.6667, 0.6667, 0.4866], ["C", 0.8333, 0.0, 0.4866], ["C", 0.6667, 0.1667, 0.4866], ["C", 0.8333, 0.5, 0.4866], ["C", 0.0, 0.8333, 0.4866], ["C", 0.0, 0.3333, 0.4866], ["Si", 0.1667, 0.6667, 0.4443], ["Si", 0.3333, 0.0, 0.4443], ["Si", 0.1667, 0.1667, 0.4443], ["Si", 0.3333, 0.5, 0.4443], ["Si", 0.5, 0.8333, 0.4443], ["Si", 0.5, 0.3333, 0.4443], ["Si", 0.6667, 0.6667, 0.4443], ["Si", 0.8333, 0.0, 0.4443], ["Si", 0.6667, 0.1667, 0.4443], ["Si", 0.8333, 0.5, 0.4443], ["Si", 0.0, 0.8333, 0.4443], ["Si", 0.0, 0.3333, 0.4443], ["C", 1.0, 0.5, 0.4304], ["C", 0.1667, 0.8333, 0.4304], ["C", 0.0, 0.0, 0.4304], ["C", 0.1667, 0.3333, 0.4304], ["C", 0.3333, 0.6667, 0.4304], ["C", 0.3333, 0.1667, 0.4304], ["C", 0.5, 0.5, 0.4304], ["C", 0.6667, 0.8333, 0.4304], ["C", 0.5, 1.0, 0.4304], ["C", 0.6667, 0.3333, 0.4304], ["C", 0.8333, 0.6667, 0.4304], ["C", 0.8333, 0.1667, 0.4304], ["Si", 1.0, 0.5, 0.388], ["Si", 0.1667, 0.8333, 0.388], ["Si", 0.0, 0.0, 0.388], ["Si", 0.1667, 0.3333, 0.388], ["Si", 0.3333, 0.6667, 0.388], ["Si", 0.3333, 0.1667, 0.388], ["Si", 0.5, 0.5, 0.388], ["Si", 0.6667, 0.8333, 0.388], ["Si", 0.5, 1.0, 0.388], ["Si", 0.6667, 0.3333, 0.388], ["Si", 0.8333, 0.6667, 0.388], ["Si", 0.8333, 0.1667, 0.388], ["C", 0.1667, 0.6667, 0.3739], ["C", 0.3333, 0.0, 0.3739], ["C", 0.1667, 0.1667, 0.3739], ["C", 0.3333, 0.5, 0.3739], ["C", 0.5, 0.8333, 0.3739], ["C", 0.5, 0.3333, 0.3739], ["C", 0.6667, 0.6667, 0.3739], ["C", 0.8333, 0.0, 0.3739], ["C", 0.6667, 0.1667, 0.3739], ["C", 0.8333, 0.5, 0.3739], ["C", 0.0, 0.8333, 0.3739], ["C", 0.0, 0.3333, 0.3739], ["H", 0.1667, 0.6667, 0.3499], ["H", 0.3333, 0.0, 0.3499], ["H", 0.1667, 0.1667, 0.3499], ["H", 0.3333, 0.5, 0.3499], ["H", 0.5, 0.8333, 0.3499], ["H", 0.5, 0.3333, 0.3499], ["H", 0.6667, 0.6667, 0.3499], ["H", 0.8333, 0.0, 0.3499], ["H", 0.6667, 0.1667, 0.3499], ["H", 0.8333, 0.5, 0.3499], ["H", 0.0, 0.8333, 0.3499], ["H", 0.0, 0.3333, 0.3499], ["Si", 0.0021, 0.5043, 0.999], ["Si", 0.1726, 0.8408, 0.9991], ["Si", 0.0036, 0.0061, 0.9999], ["Si", 0.1691, 0.3388, 0.0004], ["Si", 0.3383, 0.6674, 0.9986], ["Si", 0.335, 0.1725, 0.0009], ["Si", 0.504, 0.5066, 0.0001], ["Si", 0.6682, 0.8423, 0.003], ["Si", 0.5013, 0.0009, 0.9994], ["Si", 0.6588, 0.3331, 0.9978], ["Si", 0.8349, 0.6702, 0.0081], ["Si", 0.8397, 0.1788, 0.998], ["C", 0.17, 0.6709, 0.0124], ["C", 0.3363, 0.0051, 0.0144], ["C", 0.1668, 0.1698, 0.0144], ["C", 0.3366, 0.503, 0.0145], ["C", 0.4989, 0.8345, 0.015], ["C", 0.5009, 0.3393, 0.0145], ["C", 0.6695, 0.6731, 0.0151], ["C", 0.8379, 0.0093, 0.0135], ["C", 0.6694, 0.1712, 0.0123], ["C", 0.8315, 0.5004, 0.013], ["C", 0.0029, 0.8377, 0.0137], ["C", 0.0022, 0.3392, 0.0142], ["Si", 0.1682, 0.6674, 0.0555], ["Si", 0.3343, 0.0008, 0.0562], ["Si", 0.1666, 0.1675, 0.0565], ["Si", 0.3336, 0.5002, 0.0564], ["Si", 0.4988, 0.8333, 0.0567], ["Si", 0.4998, 0.3339, 0.0564], ["Si", 0.6662, 0.6671, 0.0577], ["Si", 0.8345, 0.0031, 0.0562], ["Si", 0.6671, 0.1674, 0.0554], ["Si", 0.8327, 0.4988, 0.0567], ["Si", 0.0013, 0.8348, 0.0571], ["Si", 0.0003, 0.3341, 0.0562], ["C", 0.1667, 0.5, 0.0703], ["C", 0.3333, 0.8333, 0.0703], ["C", 0.1667, 1.0, 0.0703], ["C", 0.3333, 0.3333, 0.0703], ["C", 0.5, 0.6667, 0.0703], ["C", 0.5, 0.1667, 0.0703], ["C", 0.6667, 0.5, 0.0703], ["C", 0.8333, 0.8333, 0.0703], ["C", 0.6667, 1.0, 0.0703], ["C", 0.8333, 0.3333, 0.0703], ["C", 0.0, 0.6667, 0.0703], ["C", 0.0, 0.1667, 0.0703], ["Si", 0.1667, 0.5, 0.1127], ["Si", 0.3333, 0.8333, 0.1127], ["Si", 0.1667, 1.0, 0.1127], ["Si", 0.3333, 0.3333, 0.1127], ["Si", 0.5, 0.6667, 0.1127], ["Si", 0.5, 0.1667, 0.1127], ["Si", 0.6667, 0.5, 0.1127], ["Si", 0.8333, 0.8333, 0.1127], ["Si", 0.6667, 1.0, 0.1127], ["Si", 0.8333, 0.3333, 0.1127], ["Si", 0.0, 0.6667, 0.1127], ["Si", 0.0, 0.1667, 0.1127], ["C", 0.1667, 0.6667, 0.1268], ["C", 0.3333, 0.0, 0.1268], ["C", 0.1667, 0.1667, 0.1268], ["C", 0.3333, 0.5, 0.1268], ["C", 0.5, 0.8333, 0.1268], ["C", 0.5, 0.3333, 0.1268], ["C", 0.6667, 0.6667, 0.1268], ["C", 0.8333, 0.0, 0.1268], ["C", 0.6667, 0.1667, 0.1268], ["C", 0.8333, 0.5, 0.1268], ["C", 0.0, 0.8333, 0.1268], ["C", 0.0, 0.3333, 0.1268], ["Si", 0.1667, 0.6667, 0.1691], ["Si", 0.3333, 0.0, 0.1691], ["Si", 0.1667, 0.1667, 0.1691], ["Si", 0.3333, 0.5, 0.1691], ["Si", 0.5, 0.8333, 0.1691], ["Si", 0.5, 0.3333, 0.1691], ["Si", 0.6667, 0.6667, 0.1691], ["Si", 0.8333, 0.0, 0.1691], ["Si", 0.6667, 0.1667, 0.1691], ["Si", 0.8333, 0.5, 0.1691], ["Si", 0.0, 0.8333, 0.1691], ["Si", 0.0, 0.3333, 0.1691], ["C", 1.0, 0.5, 0.1831], ["C", 0.1667, 0.8333, 0.1831], ["C", 0.0, 0.0, 0.1831], ["C", 0.1667, 0.3333, 0.1831], ["C", 0.3333, 0.6667, 0.1831], ["C", 0.3333, 0.1667, 0.1831], ["C", 0.5, 0.5, 0.1831], ["C", 0.6667, 0.8333, 0.1831], ["C", 0.5, 1.0, 0.1831], ["C", 0.6667, 0.3333, 0.1831], ["C", 0.8333, 0.6667, 0.1831], ["C", 0.8333, 0.1667, 0.1831], ["Si", 1.0, 0.5, 0.2254], ["Si", 0.1667, 0.8333, 0.2254], ["Si", 0.0, 0.0, 0.2254], ["Si", 0.1667, 0.3333, 0.2254], ["Si", 0.3333, 0.6667, 0.2254], ["Si", 0.3333, 0.1667, 0.2254], ["Si", 0.5, 0.5, 0.2254], ["Si", 0.6667, 0.8333, 0.2254], ["Si", 0.5, 1.0, 0.2254], ["Si", 0.6667, 0.3333, 0.2254], ["Si", 0.8333, 0.6667, 0.2254], ["Si", 0.8333, 0.1667, 0.2254], ["C", 0.1667, 0.6667, 0.2396], ["C", 0.3333, 0.0, 0.2396], ["C", 0.1667, 0.1667, 0.2396], ["C", 0.3333, 0.5, 0.2396], ["C", 0.5, 0.8333, 0.2396], ["C", 0.5, 0.3333, 0.2396], ["C", 0.6667, 0.6667, 0.2396], ["C", 0.8333, 0.0, 0.2396], ["C", 0.6667, 0.1667, 0.2396], ["C", 0.8333, 0.5, 0.2396], ["C", 0.0, 0.8333, 0.2396], ["C", 0.0, 0.3333, 0.2396], ["H", 0.1667, 0.6667, 0.2635], ["H", 0.3333, 0.0, 0.2635], ["H", 0.1667, 0.1667, 0.2635], ["H", 0.3333, 0.5, 0.2635], ["H", 0.5, 0.8333, 0.2635], ["H", 0.5, 0.3333, 0.2635], ["H", 0.6667, 0.6667, 0.2635], ["H", 0.8333, 0.0, 0.2635], ["H", 0.6667, 0.1667, 0.2635], ["H", 0.8333, 0.5, 0.2635], ["H", 0.0, 0.8333, 0.2635], ["H", 0.0, 0.3333, 0.2635], ["O", 0.1758, 0.6595, 0.8053], ["O", 0.9958, 0.4958, 0.6514], ["Al", 0.8099, 0.9062, 0.8242], ["O", 0.2692, 0.907, 0.8465], ["O", 0.0253, 0.8475, 0.6967], ["Sc", 0.2176, 0.0057, 0.7365], ["Al", 0.3106, 0.3112, 0.673], ["O", 0.2158, 0.7779, 0.9028], ["O", 0.4657, 0.3201, 0.6929], ["O", 0.0087, 0.5404, 0.7577], ["Al", 0.9605, 0.3694, 0.9356], ["O", 0.3219, 0.0032, 0.6934], ["O", 0.5992, 0.1728, 0.8038], ["O", 0.5937, 0.4222, 0.9076], ["Al", 0.5008, 0.6695, 0.6709], ["Sc", 0.6055, 0.5842, 0.7786], ["Al", 0.1907, 0.6138, 0.887], ["Al", 0.6052, 0.0445, 0.8274], ["O", 0.8593, 0.1923, 0.9601], ["O", 0.0028, 0.9866, 0.6497], ["O", 0.3478, 0.6744, 0.6506], ["O", 0.5258, 0.5348, 0.964], ["O", 0.3357, 0.4154, 0.8622], ["O", 0.3366, 0.1845, 0.9648], ["O", 0.173, 0.6883, 0.6899], ["O", 0.6512, 0.7538, 0.8119], ["Al", 0.282, 0.4746, 0.9369], ["O", 0.6571, 0.1718, 0.6962], ["Sc", 0.3337, 0.9165, 0.9349], ["O", 0.1676, 0.1552, 0.6953], ["O", 0.9835, 0.3305, 0.6993], ["O", 0.5516, 0.7369, 0.7582], ["Sc", 0.8334, 0.8366, 0.681], ["O", 0.1313, 0.8513, 0.7687], ["Al", 0.5245, 0.4931, 0.7088], ["O", 0.8658, 0.684, 0.6514], ["Sc", 0.1613, 0.4961, 0.6812], ["O", 0.6344, 0.3289, 0.9622], ["O", 0.6581, 0.8334, 0.6507], ["Sc", 0.0746, 0.8063, 0.8699], ["O", 0.3139, 0.7749, 0.7447], ["Al", 0.058, 0.1426, 0.7862], ["O", 0.3562, 0.4937, 0.6966], ["Sc", 0.1824, 0.1213, 0.9275], ["Al", 0.7685, 0.478, 0.8926], ["Al", 0.5636, 0.6971, 0.9421], ["O", 0.1253, 0.1108, 0.7529], ["O", 0.5952, 0.474, 0.7416], ["O", 0.9725, 0.7271, 0.824], ["O", 0.1841, 0.3468, 0.6504], ["Sc", 0.383, 0.0933, 0.869], ["O", 0.7424, 0.3833, 0.8582], ["O", 0.8081, 0.1596, 0.6518], ["Sc", 0.0369, 0.1374, 0.8665], ["Al", 0.3334, 0.8485, 0.675], ["O", 0.9051, 0.2074, 0.8634], ["O", 0.8699, 0.9091, 0.8607], ["O", 0.3551, 0.6544, 0.9621], ["Al", 0.4908, 0.1719, 0.7022], ["O", 0.4339, 0.2442, 0.8406], ["O", 0.4025, 0.1178, 0.9161], ["O", 0.6699, 0.4788, 0.8023], ["O", 0.4941, 0.9811, 0.6506], ["Al", 0.5925, 0.1516, 0.7632], ["Sc", 0.8478, 0.0054, 0.939], ["Al", 0.0022, 0.5763, 0.8246], ["Al", 0.7757, 0.2474, 0.8739], ["O", 0.5982, 0.9898, 0.7586], ["O", 0.4947, 0.9824, 0.9636], ["O", 0.1464, 0.2059, 0.8214], ["O", 0.1349, 0.4699, 0.9148], ["O", 0.4991, 0.8471, 0.6955], ["O", 0.008, 0.1312, 0.9121], ["Sc", 0.465, 0.6172, 0.8388], ["Al", 0.9994, 0.6722, 0.6783], ["O", 0.6944, 0.3421, 0.6508], ["O", 0.3304, 0.6751, 0.8591], ["O", 0.8853, 0.4027, 0.81], ["O", 0.8628, 0.5133, 0.6987], ["O", 0.0069, 0.0056, 0.9631], ["Sc", 0.0004, 0.1667, 0.7184], ["Al", 0.4622, 0.4696, 0.8921], ["O", 0.8144, 0.0034, 0.7], ["O", 0.6378, 0.6709, 0.6953], ["O", 0.8318, 0.6955, 0.7641], ["O", 0.599, 0.0953, 0.8644], ["Al", 0.488, 0.8295, 0.7356], ["O", 0.1744, 0.8581, 0.9632], ["Al", 0.3038, 0.7784, 0.8313], ["O", 0.4845, 0.5085, 0.6493], ["Al", 0.67, 0.0209, 0.6777], ["O", 0.4345, 0.5981, 0.9143], ["O", 0.8693, 0.6704, 0.8914], ["O", 0.6687, 0.8455, 0.9668], ["Al", 0.6049, 0.8692, 0.7869], ["O", 0.6037, 0.6189, 0.869], ["O", 0.3332, 0.3337, 0.9208], ["Al", 0.166, 0.7027, 0.7664], ["Al", 0.9214, 0.3619, 0.7727], ["O", 0.4747, 0.8657, 0.8146], ["O", 0.16, 0.0282, 0.8846], ["O", 0.0516, 0.5929, 0.8625], ["Al", 0.1607, 0.0043, 0.6717], ["O", 0.949, 0.9553, 0.7984], ["O", 0.7202, 0.8102, 0.9173], ["O", 0.178, 0.8513, 0.6492], ["O", 0.9859, 0.4938, 0.9633], ["Al", 0.3339, 0.3237, 0.8285], ["Al", 0.9693, 0.8042, 0.7885], ["Al", 0.6911, 0.3527, 0.8196], ["O", 0.7546, 0.3098, 0.7548], ["Al", 0.7644, 0.7541, 0.8842], ["O", 0.8285, 0.3541, 0.9084], ["Al", 0.8222, 0.3401, 0.6781], ["Al", 0.4874, 0.2923, 0.9371], ["O", 0.4451, 0.1344, 0.7419], ["Sc", 0.8072, 0.5189, 0.7417], ["O", 0.1683, 0.3469, 0.9642], ["O", 0.4101, 0.4783, 0.8052], ["O", 0.7443, 0.0203, 0.8123], ["O", 0.3055, 0.1626, 0.6488], ["O", 0.9841, 0.2393, 0.7674]]}, "structure_after_r2scan": {"lattice_angstrom": [[9.228, 5.328, 0.0], [-9.228, 5.328, 0.0], [0.0, 0.0, 44.673]], "sites_fractional": [["Si", 0.9965, 0.496, 0.6139], ["Si", 0.1663, 0.8332, 0.6117], ["Si", 0.9979, 0.9952, 0.6131], ["Si", 0.1661, 0.3313, 0.6134], ["Si", 0.3332, 0.6636, 0.6126], ["Si", 0.3283, 0.1634, 0.6123], ["Si", 0.4979, 0.4986, 0.6131], ["Si", 0.6644, 0.8307, 0.613], ["Si", 0.4978, 0.9954, 0.6136], ["Si", 0.6689, 0.3314, 0.6151], ["Si", 0.8376, 0.6646, 0.6144], ["Si", 0.8261, 0.162, 0.615], ["C", 0.1655, 0.6639, 0.6], ["C", 0.3338, 0.9991, 0.5991], ["C", 0.1626, 0.1643, 0.5987], ["C", 0.3312, 0.4979, 0.5985], ["C", 0.4987, 0.8302, 0.5988], ["C", 0.4995, 0.3312, 0.6007], ["C", 0.6688, 0.6653, 0.6004], ["C", 0.8313, 0.9981, 0.6004], ["C", 0.663, 0.1628, 0.5996], ["C", 0.8331, 0.4983, 0.5994], ["C", 0.9996, 0.831, 0.5985], ["C", 0.9966, 0.3291, 0.6008], ["Si", 0.1661, 0.6658, 0.5572], ["Si", 0.3339, 0.0003, 0.5569], ["Si", 0.1656, 0.1663, 0.5569], ["Si", 0.3328, 0.4996, 0.5568], ["Si", 0.4999, 0.8328, 0.5569], ["Si", 0.5002, 0.3329, 0.5577], ["Si", 0.6675, 0.6665, 0.5575], ["Si", 0.8329, 0.9999, 0.5575], ["Si", 0.6658, 0.1659, 0.5575], ["Si", 0.8333, 0.4998, 0.5574], ["Si", 0.9997, 0.8327, 0.5568], ["Si", 0.9989, 0.3322, 0.5578], ["C", 0.1667, 0.5, 0.5431], ["C", 0.3333, 0.8333, 0.5431], ["C", 0.1667, 1.0, 0.5431], ["C", 0.3333, 0.3333, 0.5431], ["C", 0.5, 0.6667, 0.5431], ["C", 0.5, 0.1667, 0.5431], ["C", 0.6667, 0.5, 0.5431], ["C", 0.8333, 0.8333, 0.5431], ["C", 0.6667, 1.0, 0.5431], ["C", 0.8333, 0.3333, 0.5431], ["C", 0.0, 0.6667, 0.5431], ["C", 0.0, 0.1667, 0.5431], ["Si", 0.1667, 0.5, 0.5007], ["Si", 0.3333, 0.8333, 0.5007], ["Si", 0.1667, 1.0, 0.5007], ["Si", 0.3333, 0.3333, 0.5007], ["Si", 0.5, 0.6667, 0.5007], ["Si", 0.5, 0.1667, 0.5007], ["Si", 0.6667, 0.5, 0.5007], ["Si", 0.8333, 0.8333, 0.5007], ["Si", 0.6667, 1.0, 0.5007], ["Si", 0.8333, 0.3333, 0.5007], ["Si", 0.0, 0.6667, 0.5007], ["Si", 0.0, 0.1667, 0.5007], ["C", 0.1667, 0.6667, 0.4866], ["C", 0.3333, 0.0, 0.4866], ["C", 0.1667, 0.1667, 0.4866], ["C", 0.3333, 0.5, 0.4866], ["C", 0.5, 0.8333, 0.4866], ["C", 0.5, 0.3333, 0.4866], ["C", 0.6667, 0.6667, 0.4866], ["C", 0.8333, 0.0, 0.4866], ["C", 0.6667, 0.1667, 0.4866], ["C", 0.8333, 0.5, 0.4866], ["C", 0.0, 0.8333, 0.4866], ["C", 0.0, 0.3333, 0.4866], ["Si", 0.1667, 0.6667, 0.4443], ["Si", 0.3333, 0.0, 0.4443], ["Si", 0.1667, 0.1667, 0.4443], ["Si", 0.3333, 0.5, 0.4443], ["Si", 0.5, 0.8333, 0.4443], ["Si", 0.5, 0.3333, 0.4443], ["Si", 0.6667, 0.6667, 0.4443], ["Si", 0.8333, 0.0, 0.4443], ["Si", 0.6667, 0.1667, 0.4443], ["Si", 0.8333, 0.5, 0.4443], ["Si", 0.0, 0.8333, 0.4443], ["Si", 0.0, 0.3333, 0.4443], ["C", 1.0, 0.5, 0.4304], ["C", 0.1667, 0.8333, 0.4304], ["C", 0.0, 0.0, 0.4304], ["C", 0.1667, 0.3333, 0.4304], ["C", 0.3333, 0.6667, 0.4304], ["C", 0.3333, 0.1667, 0.4304], ["C", 0.5, 0.5, 0.4304], ["C", 0.6667, 0.8333, 0.4304], ["C", 0.5, 1.0, 0.4304], ["C", 0.6667, 0.3333, 0.4304], ["C", 0.8333, 0.6667, 0.4304], ["C", 0.8333, 0.1667, 0.4304], ["Si", 1.0, 0.5, 0.388], ["Si", 0.1667, 0.8333, 0.388], ["Si", 0.0, 0.0, 0.388], ["Si", 0.1667, 0.3333, 0.388], ["Si", 0.3333, 0.6667, 0.388], ["Si", 0.3333, 0.1667, 0.388], ["Si", 0.5, 0.5, 0.388], ["Si", 0.6667, 0.8333, 0.388], ["Si", 0.5, 1.0, 0.388], ["Si", 0.6667, 0.3333, 0.388], ["Si", 0.8333, 0.6667, 0.388], ["Si", 0.8333, 0.1667, 0.388], ["C", 0.1667, 0.6667, 0.3739], ["C", 0.3333, 0.0, 0.3739], ["C", 0.1667, 0.1667, 0.3739], ["C", 0.3333, 0.5, 0.3739], ["C", 0.5, 0.8333, 0.3739], ["C", 0.5, 0.3333, 0.3739], ["C", 0.6667, 0.6667, 0.3739], ["C", 0.8333, 0.0, 0.3739], ["C", 0.6667, 0.1667, 0.3739], ["C", 0.8333, 0.5, 0.3739], ["C", 0.0, 0.8333, 0.3739], ["C", 0.0, 0.3333, 0.3739], ["H", 0.1667, 0.6667, 0.3499], ["H", 0.3333, 0.0, 0.3499], ["H", 0.1667, 0.1667, 0.3499], ["H", 0.3333, 0.5, 0.3499], ["H", 0.5, 0.8333, 0.3499], ["H", 0.5, 0.3333, 0.3499], ["H", 0.6667, 0.6667, 0.3499], ["H", 0.8333, 0.0, 0.3499], ["H", 0.6667, 0.1667, 0.3499], ["H", 0.8333, 0.5, 0.3499], ["H", 0.0, 0.8333, 0.3499], ["H", 0.0, 0.3333, 0.3499], ["Si", 0.0005, 0.5004, 0.9983], ["Si", 0.1706, 0.8388, 0.9989], ["Si", 0.0009, 0.0013, 0.0], ["Si", 0.169, 0.3371, 0.0001], ["Si", 0.3408, 0.6719, 0.9979], ["Si", 0.3346, 0.1694, 0.0002], ["Si", 0.5034, 0.5034, 0.0], ["Si", 0.666, 0.8373, 0.0026], ["Si", 0.5017, 0.0011, 0.9993], ["Si", 0.6598, 0.329, 0.9982], ["Si", 0.8336, 0.6677, 0.0078], ["Si", 0.8378, 0.1727, 0.9981], ["C", 0.169, 0.6688, 0.0116], ["C", 0.3351, 0.003, 0.0142], ["C", 0.1667, 0.1677, 0.0138], ["C", 0.3362, 0.5038, 0.0136], ["C", 0.5, 0.8354, 0.0152], ["C", 0.5005, 0.336, 0.0142], ["C", 0.6686, 0.6701, 0.0155], ["C", 0.8359, 0.0048, 0.0135], ["C", 0.6699, 0.1688, 0.0129], ["C", 0.8314, 0.4985, 0.0128], ["C", 0.0022, 0.835, 0.014], ["C", 0.0015, 0.3362, 0.0138], ["Si", 0.168, 0.6669, 0.0551], ["Si", 0.334, 0.0003, 0.056], ["Si", 0.1666, 0.167, 0.0561], ["Si", 0.3335, 0.5006, 0.0559], ["Si", 0.4992, 0.8337, 0.0566], ["Si", 0.4995, 0.3332, 0.0561], ["Si", 0.6663, 0.6667, 0.0576], ["Si", 0.834, 0.0021, 0.0561], ["Si", 0.6671, 0.1667, 0.0555], ["Si", 0.8325, 0.4986, 0.0565], ["Si", 0.0011, 0.8341, 0.0571], ["Si", 0.0001, 0.3336, 0.0559], ["C", 0.1667, 0.5, 0.0703], ["C", 0.3333, 0.8333, 0.0703], ["C", 0.1667, 1.0, 0.0703], ["C", 0.3333, 0.3333, 0.0703], ["C", 0.5, 0.6667, 0.0703], ["C", 0.5, 0.1667, 0.0703], ["C", 0.6667, 0.5, 0.0703], ["C", 0.8333, 0.8333, 0.0703], ["C", 0.6667, 1.0, 0.0703], ["C", 0.8333, 0.3333, 0.0703], ["C", 0.0, 0.6667, 0.0703], ["C", 0.0, 0.1667, 0.0703], ["Si", 0.1667, 0.5, 0.1127], ["Si", 0.3333, 0.8333, 0.1127], ["Si", 0.1667, 1.0, 0.1127], ["Si", 0.3333, 0.3333, 0.1127], ["Si", 0.5, 0.6667, 0.1127], ["Si", 0.5, 0.1667, 0.1127], ["Si", 0.6667, 0.5, 0.1127], ["Si", 0.8333, 0.8333, 0.1127], ["Si", 0.6667, 1.0, 0.1127], ["Si", 0.8333, 0.3333, 0.1127], ["Si", 0.0, 0.6667, 0.1127], ["Si", 0.0, 0.1667, 0.1127], ["C", 0.1667, 0.6667, 0.1268], ["C", 0.3333, 0.0, 0.1268], ["C", 0.1667, 0.1667, 0.1268], ["C", 0.3333, 0.5, 0.1268], ["C", 0.5, 0.8333, 0.1268], ["C", 0.5, 0.3333, 0.1268], ["C", 0.6667, 0.6667, 0.1268], ["C", 0.8333, 0.0, 0.1268], ["C", 0.6667, 0.1667, 0.1268], ["C", 0.8333, 0.5, 0.1268], ["C", 0.0, 0.8333, 0.1268], ["C", 0.0, 0.3333, 0.1268], ["Si", 0.1667, 0.6667, 0.1691], ["Si", 0.3333, 0.0, 0.1691], ["Si", 0.1667, 0.1667, 0.1691], ["Si", 0.3333, 0.5, 0.1691], ["Si", 0.5, 0.8333, 0.1691], ["Si", 0.5, 0.3333, 0.1691], ["Si", 0.6667, 0.6667, 0.1691], ["Si", 0.8333, 0.0, 0.1691], ["Si", 0.6667, 0.1667, 0.1691], ["Si", 0.8333, 0.5, 0.1691], ["Si", 0.0, 0.8333, 0.1691], ["Si", 0.0, 0.3333, 0.1691], ["C", 1.0, 0.5, 0.1831], ["C", 0.1667, 0.8333, 0.1831], ["C", 0.0, 0.0, 0.1831], ["C", 0.1667, 0.3333, 0.1831], ["C", 0.3333, 0.6667, 0.1831], ["C", 0.3333, 0.1667, 0.1831], ["C", 0.5, 0.5, 0.1831], ["C", 0.6667, 0.8333, 0.1831], ["C", 0.5, 1.0, 0.1831], ["C", 0.6667, 0.3333, 0.1831], ["C", 0.8333, 0.6667, 0.1831], ["C", 0.8333, 0.1667, 0.1831], ["Si", 1.0, 0.5, 0.2254], ["Si", 0.1667, 0.8333, 0.2254], ["Si", 0.0, 0.0, 0.2254], ["Si", 0.1667, 0.3333, 0.2254], ["Si", 0.3333, 0.6667, 0.2254], ["Si", 0.3333, 0.1667, 0.2254], ["Si", 0.5, 0.5, 0.2254], ["Si", 0.6667, 0.8333, 0.2254], ["Si", 0.5, 1.0, 0.2254], ["Si", 0.6667, 0.3333, 0.2254], ["Si", 0.8333, 0.6667, 0.2254], ["Si", 0.8333, 0.1667, 0.2254], ["C", 0.1667, 0.6667, 0.2396], ["C", 0.3333, 0.0, 0.2396], ["C", 0.1667, 0.1667, 0.2396], ["C", 0.3333, 0.5, 0.2396], ["C", 0.5, 0.8333, 0.2396], ["C", 0.5, 0.3333, 0.2396], ["C", 0.6667, 0.6667, 0.2396], ["C", 0.8333, 0.0, 0.2396], ["C", 0.6667, 0.1667, 0.2396], ["C", 0.8333, 0.5, 0.2396], ["C", 0.0, 0.8333, 0.2396], ["C", 0.0, 0.3333, 0.2396], ["H", 0.1667, 0.6667, 0.2635], ["H", 0.3333, 0.0, 0.2635], ["H", 0.1667, 0.1667, 0.2635], ["H", 0.3333, 0.5, 0.2635], ["H", 0.5, 0.8333, 0.2635], ["H", 0.5, 0.3333, 0.2635], ["H", 0.6667, 0.6667, 0.2635], ["H", 0.8333, 0.0, 0.2635], ["H", 0.6667, 0.1667, 0.2635], ["H", 0.8333, 0.5, 0.2635], ["H", 0.0, 0.8333, 0.2635], ["H", 0.0, 0.3333, 0.2635], ["O", 0.1596, 0.6191, 0.8052], ["O", 0.9938, 0.4931, 0.6511], ["Al", 0.7922, 0.8627, 0.8239], ["O", 0.2472, 0.8615, 0.8463], ["O", 0.0194, 0.8346, 0.6966], ["Sc", 0.1973, 0.9679, 0.7357], ["Al", 0.2989, 0.2963, 0.6734], ["O", 0.1981, 0.7373, 0.9034], ["O", 0.4553, 0.3029, 0.6924], ["O", 0.9909, 0.501, 0.7579], ["Al", 0.9367, 0.3484, 0.9363], ["O", 0.3129, 0.9877, 0.6931], ["O", 0.5839, 0.1333, 0.8044], ["O", 0.5624, 0.3658, 0.9076], ["Al", 0.4951, 0.6619, 0.6709], ["Sc", 0.589, 0.5455, 0.7785], ["Al", 0.1701, 0.5755, 0.8866], ["Al", 0.5902, 0.0047, 0.8278], ["O", 0.8537, 0.1777, 0.96], ["O", 0.9968, 0.9764, 0.6495], ["O", 0.3415, 0.6684, 0.6504], ["O", 0.5247, 0.5308, 0.9645], ["O", 0.318, 0.3771, 0.861], ["O", 0.3377, 0.1757, 0.9637], ["O", 0.1644, 0.6771, 0.6899], ["O", 0.6316, 0.7111, 0.8122], ["Al", 0.2395, 0.3993, 0.9295], ["O", 0.645, 0.1559, 0.6957], ["Sc", 0.3251, 0.8587, 0.9373], ["O", 0.1568, 0.1418, 0.6948], ["O", 0.9758, 0.3149, 0.6986], ["O", 0.5454, 0.7049, 0.7574], ["Sc", 0.8267, 0.8236, 0.6806], ["O", 0.1182, 0.8108, 0.7677], ["Al", 0.5184, 0.4784, 0.7076], ["O", 0.8607, 0.6745, 0.6511], ["Sc", 0.1535, 0.4842, 0.6816], ["O", 0.6395, 0.3128, 0.9624], ["O", 0.6541, 0.8277, 0.6507], ["Sc", 0.0515, 0.7643, 0.8694], ["O", 0.2974, 0.7162, 0.7444], ["Al", 0.0364, 0.1011, 0.7855], ["O", 0.3487, 0.4787, 0.6964], ["Sc", 0.1677, 0.0642, 0.9276], ["Al", 0.7409, 0.4386, 0.8923], ["Al", 0.5313, 0.6744, 0.9426], ["O", 0.1043, 0.0701, 0.7522], ["O", 0.5836, 0.4468, 0.74], ["O", 0.9545, 0.6864, 0.8234], ["O", 0.1804, 0.3398, 0.6502], ["Sc", 0.3601, 0.0463, 0.8694], ["O", 0.7208, 0.3437, 0.858], ["O", 0.8017, 0.153, 0.6517], ["Sc", 0.0176, 0.0945, 0.867], ["Al", 0.3248, 0.8341, 0.6739], ["O", 0.8857, 0.1667, 0.8648], ["O", 0.8491, 0.8652, 0.8606], ["O", 0.367, 0.6888, 0.9609], ["Al", 0.4786, 0.1549, 0.7033], ["O", 0.403, 0.1934, 0.8406], ["O", 0.3836, 0.0651, 0.9167], ["O", 0.6542, 0.4335, 0.7998], ["O", 0.4894, 0.9707, 0.6505], ["Al", 0.5734, 0.1149, 0.7638], ["Sc", 0.8305, 0.9798, 0.939], ["Al", 0.9865, 0.5375, 0.8243], ["Al", 0.7569, 0.2095, 0.8745], ["O", 0.5735, 0.9505, 0.759], ["O", 0.4961, 0.9934, 0.9635], ["O", 0.1241, 0.1651, 0.8208], ["O", 0.101, 0.4234, 0.9126], ["O", 0.4892, 0.8272, 0.6953], ["O", 0.9906, 0.0772, 0.9114], ["Sc", 0.4459, 0.574, 0.839], ["Al", 0.9886, 0.6533, 0.6778], ["O", 0.691, 0.3349, 0.6504], ["O", 0.3101, 0.6328, 0.8589], ["O", 0.8704, 0.3626, 0.8101], ["O", 0.8531, 0.4945, 0.6986], ["O", 0.9958, 0.988, 0.9635], ["Sc", 0.9904, 0.1482, 0.7181], ["Al", 0.4377, 0.4213, 0.8923], ["O", 0.8057, 0.9899, 0.6991], ["O", 0.631, 0.6585, 0.6951], ["O", 0.8183, 0.6594, 0.7639], ["O", 0.5823, 0.055, 0.8648], ["Al", 0.4746, 0.7931, 0.7351], ["O", 0.1721, 0.8539, 0.9625], ["Al", 0.2871, 0.7378, 0.8312], ["O", 0.4829, 0.5066, 0.649], ["Al", 0.6609, 0.0065, 0.677], ["O", 0.4023, 0.5472, 0.9156], ["O", 0.8428, 0.6309, 0.8925], ["O", 0.6608, 0.8309, 0.9665], ["Al", 0.5877, 0.8305, 0.7869], ["O", 0.5815, 0.5744, 0.8706], ["O", 0.286, 0.2736, 0.915], ["Al", 0.1513, 0.6605, 0.7661], ["Al", 0.9033, 0.3228, 0.7726], ["O", 0.4582, 0.8271, 0.8148], ["O", 0.1404, 0.9794, 0.8839], ["O", 0.0306, 0.5539, 0.8623], ["Al", 0.1542, 0.9921, 0.6712], ["O", 0.9313, 0.9139, 0.7979], ["O", 0.6864, 0.7835, 0.9161], ["O", 0.1745, 0.8436, 0.6487], ["O", 0.9797, 0.4838, 0.9625], ["Al", 0.3117, 0.2804, 0.828], ["Al", 0.9569, 0.7663, 0.788], ["Al", 0.6785, 0.3144, 0.819], ["O", 0.7369, 0.2703, 0.7548], ["Al", 0.7394, 0.7175, 0.8855], ["O", 0.8024, 0.3184, 0.9087], ["Al", 0.8104, 0.3209, 0.6776], ["Al", 0.4889, 0.2321, 0.9379], ["O", 0.429, 0.1044, 0.7424], ["Sc", 0.7917, 0.4836, 0.742], ["O", 0.1653, 0.3403, 0.9641], ["O", 0.3936, 0.4364, 0.8048], ["O", 0.7278, 0.9787, 0.8122], ["O", 0.2978, 0.1523, 0.6485], ["O", 0.9677, 0.2025, 0.7664]]}, "definitions": "The barrier for holes is the channel's valence edge less the insulator's, and that for electrons is the insulator's conduction edge less the channel's. By our own rule, the glass's valence edge passes over one filled level for every 20 anions, which in oxides usually puts it 0.2 to 0.7 eV under the highest, and with nitrogen can put it further. Its conduction edge passes over up to as many empty levels that are spread over fewer than ten atoms.", "run_times": ["r²SCAN and HSE06 on the channel's crystal (8 atoms): 8 s on 16 vCPUs (Intel Xeon).", "melt, quench and vibrations of the glass with PET-MAD, 6 runs (115 atoms): 1,125 to 2,298 s each on 4 vCPUs (AMD EPYC, Intel Xeon).", "r²SCAN relaxation of the glass in the DFT code, 6 runs (115 atoms): 76 to 217 s each on 16 vCPUs (AMD EPYC, Intel Xeon).", "levels of the glass in the DFT code, once with HSE06 and twice with dielectric-dependent PBE0, 6 runs (115 atoms): 185 to 466 s each on 16 vCPUs (AMD EPYC, Intel Xeon).", "melt and quench of the insulator on the channel with PET-MAD, 10 runs (290 atoms): 690 to 1,707 s each on 16 vCPUs (AMD EPYC, Intel Xeon).", "r²SCAN relaxation of the stack in the DFT code, 10 runs (386 atoms): 160 to 316 s each on 16 vCPUs (AMD EPYC, Intel Xeon)."]}